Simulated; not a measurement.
{"formula": "CoAs2O6", "space_group": "P-31m", "property": "vacancy", "of": {"defect": "Co vacancy", "charge": 0}, "method": {"name": "r²SCAN+U (U = 2.3 eV on Co) supercell, relaxed in a fixed cell", "program": "dft", "known_error": ""}, "notes": ["It is in an antiferromagnetic supercell of 126 atoms that repeats every 10.2 Å.", "With a U, the energy of elemental Co has a shift that is fitted to measured formation enthalpies.", "In the compound the chemical potential of Co is at most its element's, and wherever it is lower, the vacancy costs less by as much.", "Only the neutral defect was calculated, though in a crystal with a gap a charged one may cost less.", "The remaining notes are on the crystal's structure and ground state.", "In our tests on oxides, the gap in r²SCAN with a U missed measured ones by 0.5 eV on average, and was about as often too wide as too narrow.", "r²SCAN+U can choose the wrong magnetic order, or give one to a crystal that really has none."], "structure": {"cell": {"a": 4.789, "c": 4.503}, "sites": [["Co", "1a", 0, 0, 0], ["As", "2d", "1/3", "2/3", 0.5], ["O", "6k", 0.3638, 0, 0.276]], "relaxed_in": "r²SCAN+U (U = 2.3 eV on Co)", "starting_structure": "a calculated one from the Materials Project"}, "values": {"formation_energy_with_its_atom_put_in_its_element_eV": 6.4, "element_as": "Co's fitted energy", "change_of_net_moment_muB": 5.0}, "ground_state": {"method": "r²SCAN+U", "program": "dft", "energy_above_hull_meV_per_atom": 0, "magnetic_order": "antiferromagnetic"}, "notes_on_the_results": {"notes": ["Relaxing moves the nearest atoms: 6 O by 0.09 Å outwards on average.", "The crystal's gap in r²SCAN+U is 3.16 eV, and the vacancy leaves 2.0 empty states in it, about 0.7 eV above the valence band, and 2.0 empty states in it, about 1.1 eV above the valence band, and 2.0 empty states in it, about 1.7 eV above the valence band. Further empty levels lie down to about 0.3 eV under the conduction band.", "If Co's charge in the crystal is +2, as was assumed, its vacancy leaves two holes. A U can hold them on single atoms, so relaxations were started with them on chosen atoms, and with none chosen. In the lowest, they go partly to 2 Co at 6.6 Å from the empty site. The moment within those atoms' spheres is 3.0 μB, against 2.7 in the crystal. Of the four starts, one ended in that state. The start on 1 Co at 4.5 Å and 1 Co at 4.8 Å ended with them partly on 1 Co at 4.5 Å, 0.15 eV higher. The start on 1 Co at 4.5 Å and 1 Co at 6.6 Å ended with them on 1 Co at 4.5 Å and 1 Co at 6.6 Å, 0.10 eV higher. The start on 2 Co at 6.6 Å ended with them on 2 Co at 6.6 Å, 0.20 eV higher. No start put a lone hole on a single anion. Other placements may be lower.", "A learned potential (PET-OMat) gave DFT its first guess, and found no other low minimum by pushing the atoms around this vacancy. Two further starting structures for DFT had a new bond between two of the vacancy's anions. Those gave no clearly lower form. Also relaxed: the same site from a starting structure with bonded anions, 0.09 eV higher (its largest move is O's 0.08 Å)."]}, "run_times": {"this_property": ["The learned potential PET-OMat, relaxations of a supercell with a vacancy (125 atoms, 1 defect position): 2.0 min on 16 vCPUs (Intel Xeon).", "r²SCAN+U relaxation in a fixed cell, 12 runs (8 k-points, spin-polarised): from 1.8 min (126 atoms, 5 steps) to 36 min (125 atoms, 16 steps) on 16 vCPUs (Intel Xeon), summing to 3.8 h.", "r²SCAN+U single point, 2 runs (18 atoms, spin-polarised): 22 s (56 k-points) and 33 s (84 k-points) on 4 vCPUs (Intel Xeon 6975P-C).", "r²SCAN+U single point, 2 runs (125 atoms, 12 k-points, spin-polarised): 1.8 to 2.9 min each on 16 vCPUs (Intel Xeon).", "Together these used 63 vCPU-hours.", "Its runs, timed or not, include those on the perfect crystal, but not any shared ones behind its element's energy."]}}